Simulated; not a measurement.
{"fragment": "Co(Me-amd)2", "formula": "CoC8H18N4", "covered_by": "N(CH3)2*, 4 in the cell, or 2.7 a nm²", "abbreviations": {"Me-amd": "N,N'-dimethylacetamidinate, C4H9N2"}, "face": "CoSi₂(111)", "about": "Part of a network of reactions for the thermal atomic layer deposition of CoSi2 on itself. The slab was cut from the crystal at rev-vdW-DF2's lattice (a = 5.349 Å), and is 10.7 Å thick, with its lowest 50% of atoms held and Si outermost. In rev-vdW-DF2 it had the lowest surface energy of 18 endings of 9 low-index faces that aren't polar, each in its smallest cell, at chemical potentials midway between those of the film's equilibria with its two neighbouring solids. In rev-vdW-DF2's tests of this slab with Cl, CO and an adatom, a finer k-mesh than the energies' moved an energy of adsorption by up to 0.02 eV (1.6%), a wider cell (where the site was the same) by 0.01 eV (1.2%), and more held layers by 0.09 eV (7.5%), where the percentages are of those energies' mean size.", "method": "Plane-wave PAW DFT in our DFT code. rev-vdW-DF2 made the structures and vibrations, from starts that learned potentials proposed, and r²SCAN+rVV10, optB88-vdW and RPBE are single points on those structures. optB88-vdW is close kin to rev-vdW-DF2, so their agreement shows little. RPBE has no dispersion, so it binds large fragments too weakly, to the slab and to each other. A star marks what is adsorbed. Energies are electronic, with no zero-point energy unless they say so. PET-MAD ran with D3 dispersion. The slab is Co48Si96, with its lowest 72 atoms held, in a cell of 1.49 nm² by 30 Å, with a dipole correction. Its k-mesh is 2×2 shifted for structures and 3×3 shifted for energies, which are extrapolated from a Gaussian smearing of 0.2 eV. Each energy had a search for lower electronic states. rev-vdW-DF2's also tested for a magnet, and the other methods have spin only where it found one. In a bond or a structure the slab's atoms are marked (s) and the layer's (l), and z is from the slab's highest atom under the layer alone. Atoms count as bonded within 1.22 times the sum of their covalent radii plus 0.1 Å, and hollows of different stacking aren't told apart. Wavenumbers are with the slab held still, so by the reduced mass the stretch of a bond to one of its atoms is too low, by up to about half where that atom is much the lighter. The layer is held still too, so the stretch of a heavy atom's bond to one of its light atoms can be several times too low. The layer's copies are spectators, and whatever the equation names is added to them. Every structure has that same count, which stay whole on the slab but are arranged anew, and its energy is taken against the layer alone, as its own search arranged it, which needn't be the lowest way. What is added can squeeze the spectators into the rest of a small cell, which can cost more than on a wide face at this coverage. Only a metal atom that is added, bare or in a complex, may bond to spectators, and not if one of its ligands is their like. Any other bond to one counts as another species, and so as another step. Whether such a layer would form, or last at a process's temperature, isn't tested here.", "the_layer_alone_in_rev-vdW-DF2": {"copies_by_their_bonds": {"N to 1 Co and 1 Si": 4}}, "known_errors": ["Against 9 binding energies of H, O and small molecules on Ru, Rh and Ir, derived from measurements, the mean absolute error was 0.33 eV (29% of the mean size) in rev-vdW-DF2, 0.49 (43%) in r²SCAN+rVV10, 0.33 (29%) in optB88-vdW and 0.29 (25%) in RPBE. In rev-vdW-DF2, all of them were too strong. RPBE's error is mostly that of NH₃ and two alkanes, which it binds too weakly or not at all. In rev-vdW-DF2, 7 differences between them of over 0.2 eV (0.61 on average) were 25% off, and 100% had the right sign. So rev-vdW-DF2 missed our pass mark (0.2 eV and 25%, with differences under 50% off and 85% right in sign). Trends between faces are barely tested. No measured case had a halogen, a precursor or a large ligand, or was on Mo or a compound.", "In all 26 whole reactions that were checked against tabulated enthalpies (of metal halides, carbonyls and RuO₄), all four methods put the way from the gaseous precursor to the film too far uphill, by a mean 1.6 to 1.9 eV a molecule (47% to 57% of the mean size). Their spread doesn't show this error, and how it's shared among the steps is unknown.", "That check is of clean faces. Among spectators only two values were checked, water's binding among O on Ru and CO's barrier to burning among O on Rh (with 0.44 of a layer, against the measured 0.5), and the mean absolute error was 0.18 eV (20% of the mean size) in rev-vdW-DF2, 0.33 (37%) in r²SCAN+rVV10, 0.18 (21%) in optB88-vdW and 0.27 (30%) in RPBE. These are too few for a pass.", "A lower arrangement may exist. A fragment that is no step's reactant has seldom had such a start.", "Of 161 random states and tops on covered faces, a search twice as long from another seed found one lower by over 0.1 eV for 29 (18%), by 1.12 eV at most, and only a higher one for 25. It found one for 1 of the 2 that had none.", "In 14 random cases with no spin in the narrower cells, VASP's r²SCAN+rVV10 gave the saddles' heights over their two ends within 0.008 eV of this program's on average (1.0% of their mean size), and 0.04 eV at worst."], "search": "The learned potential PET-MAD relaxed 56 starts, and then 48 changes to the lowest. The starts brought the free molecule down onto the layer or into a hole in it, or took its poses from the clean face, so a lower form may lie behind a barrier. Another learned potential relaxed the lowest again. DFT relaxed 4 of the proposed structures.", "reaction": "Co(Me-amd)2(g) → Co(Me-amd)2*", "its_energy_eV": {"covered": {"rev-vdW-DF2": -3.06, "r²SCAN+rVV10": -3.11, "optB88-vdW": -3.19, "RPBE": 0.48, "range": "3.67 eV, 149% of their mean size (0.13 eV without RPBE)", "signs": "differ, but only by RPBE's"}, "clean": {"rev-vdW-DF2": -4.1, "r²SCAN+rVV10": -4.21, "optB88-vdW": -4.09, "RPBE": -1.79}}, "rise_from_the_clean_face_eV": {"rev-vdW-DF2": 1.04, "r²SCAN+rVV10": 1.1, "optB88-vdW": 0.9, "RPBE": 2.27, "range": "1.37 eV, 103% of their mean size (0.20 eV without RPBE)", "signs": "agree"}, "entrance": "PET-MAD pressed the molecule through the layer onto the slab and lifted it off in several ways, and DFT relaxed only the highest point of the lowest one or two, with the height of its centre held and springs that keep its bonds from stretching far, which can raise it. A point whose layer then moved by over 0.8 Å is passed over, so the easiest way in may be lower. It lay 3.1 Å from the slab, and at -0.53 eV against the free molecule in rev-vdW-DF2. So no clear barrier over the gas was seen, but the potential may hide one further in.", "in_rev-vdW-DF2": {"bonded": "Co to 3 Co and 4 Si; N to 1 Co; N to 1 Si (×2)", "bonded_on_the_clean_face": "Co to 2 Co and 4 Si; N to 1 Si (×2)", "bonds_to_the_slab_Å": {"Co1–Si(s)": [2.2, 2.36, 2.42, 2.45], "Co1–Co(s)": [2.59, 2.6, 2.61], "N6–Co(s)": [2.04], "N12–Si(s)": [1.89], "N21–Si(s)": [1.87]}, "own_bonds_Å": {"C2–N6": 1.46, "N6–C7": 1.31, "C7–C8": 1.5, "Co1–N12": 2.27, "C7–N12": 1.38, "N12–C13": 1.47, "C17–N21": 1.45, "N21–C22": 1.35, "C22–C23": 1.51, "Co1–N27": 1.94, "C22–N27": 1.32, "N27–C28": 1.45}, "bader_charge_e": -1.29, "bader_charges_e": {"Co1": 0.1, "C2": 0.31, "N6": -1.1, "C7": 0.99, "C8": 0.02, "N12": -1.34, "C13": 0.3, "C17": 0.33, "N21": -1.38, "C22": 1.03, "C23": 0.01, "N27": -1.11, "C28": 0.34}, "work_function_eV": {"the_layer_alone": 3.52, "with_it": 2.69}, "to_the_nearest_spectators_Å": ["H30–H(l) 2.09", "H29–H(l) 2.19", "C7–H(l) 2.41"], "structure_Å": "Co1 0.00 0.00 0.80; C2 -3.61 -0.94 2.49; H3 -3.10 -1.39 3.36; H4 -4.53 -0.45 2.84; H5 -3.90 -1.74 1.80; N6 -2.73 0.00 1.78; C7 -2.05 0.85 2.52; C8 -2.20 0.92 4.01; H9 -3.23 0.70 4.32; H10 -1.54 0.18 4.49; H11 -1.94 1.91 4.40; N12 -1.12 1.65 1.88; C13 -0.46 2.73 2.61; H14 -1.15 3.57 2.81; H15 0.35 3.11 1.96; H16 -0.02 2.40 3.56; C17 -1.69 -3.77 2.66; H18 -2.20 -3.52 3.61; H19 -1.05 -4.66 2.82; H20 -2.44 -4.04 1.92; N21 -0.96 -2.64 2.12; C22 -0.15 -1.94 2.95; C23 0.12 -2.50 4.33; H24 -0.73 -2.32 5.00; H25 0.27 -3.59 4.28; H26 1.01 -2.05 4.79; N27 0.35 -0.80 2.54; C28 1.19 -0.03 3.45; H29 2.14 -0.54 3.67; H30 1.42 0.92 2.98; H31 0.69 0.17 4.42; Si(s) -0.30 -0.06 -1.53; Co(s) 0.87 -1.88 -0.77; Co(s) 0.82 1.85 -0.81; Co(s) -2.39 -0.11 -0.22; Si(s) -1.12 -2.09 0.34; Si(s) -1.30 1.93 0.02; Si(s) 2.00 0.03 -0.12; H(l) 3.51 0.98 2.97; H(l) 2.50 -2.59 3.01; H(l) -3.06 3.01 2.14"}, "notes": ["Each method takes the free molecule at its own lowest spin, with 1 unpaired electron in rev-vdW-DF2, but 3 in r²SCAN+rVV10. On the surface they all began from rev-vdW-DF2's spin, so one that favours another may bind it too weakly, by up to several tenths of an eV."], "doubts": ["Some of these results are doubtful; see the notes after them."], "notes_on_the_results": {"doubts": ["In rev-vdW-DF2 1 of 4 starts of Co(Me-amd)2* didn't stay as they were. The lowest of those became Co(Me-amd)* + Me-amd*, 0.28 eV below the given state, which may be short-lived."]}, "run_times": ["a search for a fragment's layers with the learned potential PET-MAD (234 atoms): 5,157 s on 16 vCPUs (AMD EPYC).", "anneals by molecular dynamics, and relaxations with a learned potential, and not DFT (180 atoms): 103 s on one shared H100.", "relaxations with a learned potential, and not DFT, 2 runs (180 to 211 atoms): 1 to 2 s each on one shared H100.", "rev-vdW-DF2 relaxation of a slab in our DFT code, 9 runs (180 to 211 atoms): 101 to 680 s each on 16 vCPUs (AMD EPYC, Intel Xeon).", "rev-vdW-DF2 single point on a slab in our DFT code, with a search for lower electronic states, 4 runs (180 atoms): 55 to 1,088 s each on 16 vCPUs (AMD EPYC, Intel Xeon).", "a search for a fragment's poses with the learned potential PET-MAD (175 atoms): 1,896 s on 16 vCPUs (AMD EPYC).", "a search for a fragment's poses among spectators with the learned potential PET-MAD (211 atoms): 4,600 s on 16 vCPUs (Intel Xeon).", "r²SCAN+rVV10 single point on a slab in our DFT code, with a search for lower electronic states, 2 runs (180 atoms): 347 to 383 s each on 16 vCPUs (AMD EPYC).", "optB88-vdW single point on a slab in our DFT code, with a search for lower electronic states, 2 runs (180 atoms): 115 to 307 s each on 16 vCPUs (AMD EPYC, Intel Xeon).", "RPBE single point on a slab in our DFT code, with a search for lower electronic states, 2 runs (180 atoms): 76 to 82 s each on 16 vCPUs (AMD EPYC).", "rev-vdW-DF2 single point on a slab in our DFT code, with a search for lower electronic states, 3 runs (180 to 211 atoms): 333 to 528 s each on 32 vCPUs (AMD EPYC, Intel Xeon).", "rev-vdW-DF2 force constants of an adsorbate by finite differences in our DFT code, 6 runs (211 atoms): 845 to 2,605 s each on 16 vCPUs (AMD EPYC, Intel Xeon).", "r²SCAN+rVV10 single point on a slab in our DFT code, with a search for lower electronic states, 2 runs (211 atoms): 187 to 1,432 s each on 32 vCPUs (AMD EPYC).", "optB88-vdW single point on a slab in our DFT code, with a search for lower electronic states, 2 runs (211 atoms): 67 to 370 s each on 32 vCPUs (AMD EPYC).", "RPBE single point on a slab in our DFT code, with a search for lower electronic states, 2 runs (211 atoms): 138 to 341 s each on 32 vCPUs (AMD EPYC, Intel Xeon).", "rev-vdW-DF2 relaxation with a molecule's height held in our DFT code, with the learned potential PET-MAD choosing the steps, 2 runs (211 atoms): 1,347 to 1,533 s each on 16 vCPUs (Intel Xeon).", "a run of our DFT code that needed more memory (180 atoms): 298 s on 16 vCPUs (AMD EPYC)."]}